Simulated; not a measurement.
{"material": "amorphous As₂₉Ge₂₈Te₂₃Se₂₀", "family": "selector and phase-change alloys", "design": {"base": "As", "second": "Se", "second_percent": 20, "third": "Te", "third_percent": 23, "fourth": "Ge", "fourth_percent": 28}, "nominal_atomic_percent": {"As": 29.0, "Ge": 28.0, "Se": 20.0, "Te": 23.0}, "method": "One cell of this glass, which learned potentials quenched from the melt and DFT then relaxed. One cell's values scatter about the glass's. The melts were cooled under a load, which was chosen to bring six trial glasses near their measured densities. So fast a quench leaves more disorder than a real glass has, and the composition may really crystallise or unmix. VASP then calculated the cells in r²SCAN+rVV10 at one k-point, without spin. A cell counts as relaxed if no force is over 0.15 eV/Å. A learned potential proposes how the ions follow a strain or a field, and directions in which it slides are pinned. That can leave one cell's modulus a fifth too high. The moduli are Voigt's averages, an upper bound. Neighbours are counted within 0.4 Å of the sum of their covalent radii but not across four-membered rings, and their means are over the atoms. The mean bond length averages each kind of bond's median. The formation energy is from the elements' crystals and molecules, whose runs had their own cutoff and k-meshes, with no correction. The electrons' responses are plain r²SCAN's. The spectrum is of independent electrons on a finer mesh, with the empty bands raised by HSE06's shift. Tauc's line is fitted where α is 100,000 to 400,000 per cm. The index is at 1550 nm, from that spectrum alone. The index leaves out the defects' absorption, below the Tauc gap or under 0.25 eV in r²SCAN. A nearly gapless cell's index can be a fifth from the others'.", "check_against_measurements": {"summary": "Against measurements on chalcogenide films and glasses, this method's mean error, and its root-mean-square error in a change, were: density 3% low and 4% (32 cases, and 1 with no value); Young's modulus 14% low and 20% (32 cases); index 7% high and 11% (18 cases); dielectric constant κ 4% high and 24% (8 cases, and 2 with no value); Tauc gap 22% low and 29% (27 cases). Over amorphous materials of all sorts, they were 1% high and 2% for 50 bond lengths, and 1% high and 13% for 53 coordination numbers. Between like materials the Tauc gap did no better than predicting no change. There were too few cases to judge dielectric constant κ. No formation energy or thermal conductivity was compared.", "properties": {"density": {"bar": "met", "least_change_taken_as_resolved": "10%"}, "Young's modulus": {"bar": "missed, with an error in a change of 20%, against a bar of 13% and 44% for predicting no change", "least_change_taken_as_resolved": "22%"}, "refractive index": {"bar": "missed, with an error in a change of 11%, against a bar of 3.5% and 22% for predicting no change", "least_change_taken_as_resolved": "13%"}, "mean bond length": {"bar": "missed, with an error in a change of 2.7% among films, against a bar of 2% and 22% for predicting no change", "least_change_taken_as_resolved": "4%"}, "mean coordination number": {"bar": "missed, with an error in a change of 13% (15% among films), against a bar of 10% and 69% for predicting no change", "least_change_taken_as_resolved": "17%"}}, "failed": {"Tauc gap, between like materials": "an error in a change of 29%, against a bar of 9% and 24% for predicting no change"}}, "atoms_in_the_cell": {"As": 30, "Ge": 29, "Se": 21, "Te": 24}, "density_g_per_cm3": 4.878, "youngs_modulus_gpa": 21.787, "mean_coordination": 2.865, "mean_bond_length_angstrom": 2.522, "formation_energy_ev_per_atom": 0.005, "static_dielectric_constant": 15.361, "refractive_index": 3.516, "tauc_gap_ev": 0.865, "bulk_modulus_gpa": 17.445, "shear_modulus_gpa": 8.432, "electronic_dielectric_constant": 10.773, "hse06_gap_between_levels_at_gamma_ev": 1.033, "failures": [], "structure_from_the_learned_potential": {"cubic_cell_side_angstrom": 14.535, "positions_angstrom": {"As": [[11.451, 7.812, 2.893], [4.698, 11.689, 6.554], [6.548, 12.579, 5.247], [6.844, 3.414, 7.149], [5.008, 4.181, 3.611], [7.526, 2.707, 14.293], [2.76, 4.085, 8.943], [10.482, 6.98, 7.863], [10.947, 9.349, 8.397], [5.973, 1.585, 5.719], [9.894, 7.064, 13.412], [4.66, 11.632, 8.997], [6.914, 2.642, 3.69], [12.025, 9.505, 10.614], [10.047, 10.64, 4.908], [14.021, 1.634, 9.912], [9.737, 2.054, 11.201], [12.114, 1.892, 3.957], [13.5, 4.015, 7.175], [7.812, 14.476, 6.241], [3.153, 9.697, 8.702], [13.406, 12.842, 13.969], [6.7, 12.848, 13.885], [8.522, 3.838, 12.303], [3.101, 2.097, 1.611], [2.498, 6.329, 9.904], [3.6, 3.212, 13.955], [13.328, 6.057, 10.734], [13.779, 0.421, 0.736], [14.257, 8.39, 10.386]], "Ge": [[4.574, 1.129, 9.575], [0.405, 9.692, 0.786], [11.977, 11.849, 1.423], [11.377, 8.224, 0.436], [3.215, 9.284, 6.201], [2.029, 12.953, 2.278], [11.542, 3.163, 5.969], [10.337, 4.701, 13.736], [7.99, 0.325, 11.31], [3.383, 6.504, 12.205], [13.159, 14.44, 11.652], [14.491, 4.828, 5.075], [5.339, 9.996, 12.624], [12.396, 0.392, 8.56], [6.847, 10.478, 9.182], [11.508, 1.37, 12.802], [10.902, 5.391, 2.934], [14.343, 7.845, 7.98], [14.362, 0.939, 4.764], [3.471, 9.719, 3.034], [1.407, 0.181, 9.522], [2.908, 5.144, 6.687], [2.649, 13.006, 6.087], [5.687, 4.409, 14.438], [1.679, 7.342, 6.443], [8.099, 11.06, 6.427], [11.222, 7.269, 11.331], [0.457, 11.835, 7.021], [12.726, 6.052, 8.319]], "Se": [[14.119, 13.805, 2.844], [9.323, 0.002, 4.291], [9.6, 4.125, 1.415], [0.949, 11.603, 13.925], [3.276, 14.148, 4.081], [2.024, 3.644, 5.033], [7.185, 9.003, 7.31], [1.86, 10.567, 4.601], [9.448, 6.465, 9.925], [10.571, 10.387, 14.535], [0.374, 7.058, 4.475], [4.885, 12.327, 12.418], [13.549, 10.269, 2.582], [7.153, 9.265, 11.222], [4.796, 8.417, 4.548], [8.635, 11.976, 8.611], [11.587, 13.33, 10.12], [6.634, 14.443, 9.32], [2.356, 8.433, 1.411], [2.944, 0.752, 11.29], [2.503, 0.081, 0.459]], "Te": [[12.903, 9.604, 6.703], [9.029, 8.58, 3.628], [6.036, 1.034, 12.915], [5.94, 6.106, 12.464], [2.953, 0.872, 7.48], [10.335, 1.85, 7.806], [5.913, 6.003, 1.945], [12.989, 13.599, 6.343], [12.654, 3.686, 13.174], [13.249, 3.983, 2.85], [4.615, 7.463, 8.855], [1.955, 5.242, 13.99], [11.073, 0.382, 0.638], [9.146, 12.3, 3.059], [0.936, 12.166, 9.637], [8.838, 12.652, 12.332], [13.758, 7.757, 14.028], [5.565, 1.124, 1.997], [9.688, 4.806, 5.161], [5.346, 3.691, 9.48], [4.954, 11.594, 1.972], [2.926, 9.088, 12.219], [5.55, 5.424, 5.921], [6.597, 9.95, 0.43]]}}, "structure_relaxed_by_dft": {"cubic_cell_side_angstrom": 14.564, "positions_angstrom": {"As": [[11.414, 7.713, 2.97], [4.661, 12.549, 6.867], [6.424, 12.617, 5.031], [6.702, 3.493, 7.132], [4.963, 4.213, 3.571], [7.613, 2.601, 14.309], [2.667, 4.165, 8.854], [10.528, 6.88, 7.994], [10.845, 9.243, 8.687], [5.844, 1.615, 5.737], [9.975, 6.916, 13.571], [4.654, 11.609, 9.168], [6.872, 2.648, 3.734], [12.004, 9.356, 10.855], [9.872, 10.744, 4.512], [13.854, 1.735, 10.105], [10.099, 1.989, 11.384], [12.08, 1.839, 3.996], [13.547, 3.948, 7.233], [7.736, 14.486, 6.054], [3.198, 9.699, 8.364], [13.315, 12.499, 14.331], [6.912, 12.916, 13.903], [8.742, 3.721, 12.384], [3.243, 2.149, 1.557], [2.518, 6.405, 9.93], [3.706, 3.143, 13.856], [13.424, 5.973, 10.809], [13.755, 0.121, 0.917], [14.277, 8.338, 10.516]], "Ge": [[4.513, 0.717, 9.012], [0.462, 9.402, 1.057], [12.009, 11.65, 1.775], [11.441, 8.121, 0.519], [3.829, 10.339, 6.045], [2.259, 13.184, 2.429], [11.571, 3.074, 6.053], [10.453, 4.57, 13.931], [8.294, 0.35, 11.286], [3.525, 6.537, 12.198], [13.429, 14.249, 11.746], [14.398, 4.926, 5.151], [5.616, 10.064, 12.534], [12.347, 0.431, 8.697], [6.899, 10.545, 9.06], [11.752, 1.154, 13.013], [10.867, 5.301, 2.999], [14.373, 7.92, 8.031], [14.376, 0.936, 4.796], [3.487, 9.747, 2.915], [1.262, 0.422, 9.563], [2.725, 5.363, 6.618], [2.381, 13.577, 6.211], [5.793, 4.338, 14.389], [1.718, 7.747, 6.344], [8.007, 11.049, 6.197], [11.272, 7.068, 11.457], [0.419, 11.922, 6.958], [12.827, 6.054, 8.383]], "Se": [[14.271, 13.604, 3.033], [9.134, 0.006, 3.993], [9.597, 3.946, 1.543], [0.865, 11.332, 14.239], [3.204, 0.001, 4.175], [1.989, 3.951, 4.798], [7.13, 9.034, 7.187], [1.969, 10.696, 4.515], [9.529, 6.218, 10.038], [10.662, 10.276, 0.102], [14.511, 7.2, 4.685], [5.148, 12.402, 12.306], [13.594, 10.041, 2.813], [7.342, 9.291, 11.057], [5.136, 9.005, 4.491], [8.653, 12.006, 8.301], [11.625, 13.327, 10.195], [7.08, 0.3, 9.273], [2.398, 8.073, 1.691], [3.076, 0.807, 11.064], [2.498, 0.149, 0.464]], "Te": [[12.772, 9.798, 7.031], [8.958, 8.505, 3.549], [6.218, 1.007, 12.782], [6.073, 6.046, 12.42], [2.111, 1.384, 7.306], [10.22, 1.705, 7.755], [5.907, 5.974, 1.876], [12.967, 13.72, 6.423], [12.777, 3.538, 13.517], [13.217, 3.953, 2.931], [4.584, 7.53, 8.803], [2.102, 5.205, 13.953], [11.082, 0.143, 0.817], [8.519, 12.349, 2.87], [1.025, 12.365, 9.5], [9.032, 12.661, 12.359], [13.843, 7.468, 14.324], [5.672, 1.093, 1.981], [9.723, 4.767, 5.262], [5.145, 3.416, 9.305], [4.341, 11.6, 1.333], [3.189, 9.153, 12.338], [5.402, 5.5, 5.888], [6.728, 10.092, 0.347]]}}, "run_times": ["melt and quench on a learned NEP in LAMMPS, and an anneal on PET-MAD-S 1.6, 6 runs (96 to 104 atoms): 746 to 1,380 s each on 4 vCPUs (AMD EPYC, Intel Xeon).", "r²SCAN+rVV10 relaxation in VASP, 6 runs (96 to 104 atoms): 460 to 1,105 s each on 16 vCPUs (AMD EPYC, Intel Xeon).", "r²SCAN response to a field in VASP, 4 runs (96 to 104 atoms): 1,683 to 3,593 s each on 16 vCPUs (AMD EPYC).", "r²SCAN+rVV10 force constants in VASP, 4 runs (96 to 104 atoms): 600 to 730 s each on 16 vCPUs (AMD EPYC).", "r²SCAN+rVV10 elastic constants in VASP, 6 runs (96 to 104 atoms): 670 to 1,202 s each on 16 vCPUs (AMD EPYC, Intel Xeon).", "HSE06 levels in VASP, 4 runs (96 to 104 atoms): 177 to 238 s each on 16 vCPUs (AMD EPYC, Intel Xeon).", "r²SCAN optical spectrum in VASP, 4 runs (96 to 104 atoms): 399 to 735 s each on 16 vCPUs (AMD EPYC, Intel Xeon)."]}